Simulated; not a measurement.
{"formula": "RuCu2Zn5", "space_group": "I4/mmm", "property": "optical response and colour of a metal", "method": {"name": "r²SCAN", "program": "dft", "known_error": "In our tests on 21 metals, its reflectance near 633 nm missed the measured one by 4 percentage points in the median, but by 19 to 28 in copper, TiN and AuAl₂, and in an earlier test by 38 in VN."}, "notes": ["The spectrum is that of independent particles, without local fields or spin–orbit coupling. The free electrons' damping isn't calculated, but taken as 0.1 eV. The transitions between bands are smeared by 0.1 eV, and their lifetimes, which would smooth peaks and dips, are left out.", "A reflectance is a flat surface's at normal incidence, and the colour is that of its mirror reflection in daylight. They and ε are means over polarisations. The film is free-standing and has that mean ε, and the sunlight is AM1.5G. The sphere is far smaller than the wavelength, and a value for a range is a mean over photon energy. The dip is the lowest clear local minimum from 390 to 750 nm, and its place is only rough.", "r²SCAN puts the filled d bands of Cu too high, so any transitions from them begin too low, in a true metal by some tenths of an eV.", "The lowest plasmon is taken as the first energy at which ε₁ rises through zero with an ε₂ under 2, or under 5 if that zero is sharp. The strongest peak of energy loss can lie far higher. Over 8 eV ε₁ often grazes zero, so the plasmon can be many eV wide, and another zero could have counted. Its energy hasn't been tested against measurement."], "structure": {"cell": {"a": 3.781, "c": 14.466}, "sites": [["Ru", "2a", 0, 0, 0], ["Cu", "4e", 0, 0, 0.2452], ["Zn", "2b", 0, 0, 0.5], ["Zn", "8g", 0, 0.5, 0.1298]], "relaxed_in": "r²SCAN", "starting_structure": "a calculated one from the Alexandria database"}, "values": {"unscreened_plasma_energy_of_free_electrons_eV": 5.21, "least_unscreened_plasma_energy_over_polarisations_eV": 4.06, "polarisation_of_plasmon_and_onset": "across c", "lowest_plasmon_eV": 14.86, "interband_onset_eV": null, "reflectance_percent": {"450 nm": 53, "550 nm": 47, "633 nm": 52, "650 nm": 53}, "permittivity_at_633_nm": {"ε1": -1.2, "ε2": 19}, "dip_in_reflectance": {"wavelength_nm": 520, "reflectance_percent": 46}, "interband_ε2": {"0.5 eV": 72, "0.75 eV": 35, "1 eV": 28, "1.25 eV": 24, "1.5 eV": 18, "2 eV": 18, "3 eV": 16, "5 eV": 10}, "plasmonic_quality_−ε1/ε2_at_633_nm": 0.07, "colour_CIELAB": {"L*": 75, "a*": 6, "b*": -4, "C*": 7}, "sunlight_absorbed_by_an_opaque_piece_percent": 39, "daylight_through_a_10_nm_film_percent": 26, "width_of_hyperbolic_range_eV": 0.0, "absorption_of_a_small_sphere_in_water_um2_per_um3": {"400 to 700 nm": 14, "700 to 1350 nm": 6.2}, "mean_interband_ε2_from_800_to_2500_nm": 31}, "ground_state": {"method": "r²SCAN", "program": "dft", "energy_above_hull_meV_per_atom": 6, "magnetic_order": "none"}, "notes_on_the_results": {"notes": ["The free electrons' plasma energy is 5.21 eV (5.7 across c and 4.1 along c). The plasmon is given for light polarised across c, where the crystal conducts best. That polarisation's ε₁ first rises through zero at 2.07 eV, but with an ε₂ of 12 that is too damped to count as a plasmon. The lowest zero that is sharp, or has little loss, is the plasmon at 14.86 eV.", "For light polarised across c, the ε₂ of the transitions between bands is already over 1 at 0.3 eV, the lowest energy that is looked at, so no onset is given. A clear window, in which it stays under 1 just above the plasmon, is looked for only where the plasmon lies under 5 eV.", "At 633 nm, by axis, ε is −1.1 + 12i across c and −1.5 + 31i along c. Depending on the polarisation, it reflects 48% across c and 61% along c, a contrast of 14 points by the unrounded values.", "Between 0.5 and 5 eV, a small sphere of it in water absorbs with its most prominent peak at 2.24 eV, where its cross-section for each volume is 15 μm² per μm³ and ε is 1.6 + 11i for the polarisation that absorbs most. By 5 eV that cross-section has risen further, to 52. The sphere's plasmon needs ε₁ near −3.5 and a small ε₂.", "From 2.08 eV to 3.15 eV, ε₁ is negative for one polarisation and positive for another, and that is the widest of several such stretches. But to count as hyperbolic it has to be larger in size than ε₂ in both, and no such range is 0.05 eV wide. Within that stretch it comes nearest at 2.63 eV, where ε is 5.1 + 16i across c and −8.0 + 24i along c."]}, "run_times": {"this_property": ["r²SCAN single point with independent-particle optics (8 atoms, 576 k-points, 39 empty bands): 11 min on 4 vCPUs (Intel Xeon Platinum 8488C)."]}}